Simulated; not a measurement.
{"formula": "Sn3GeSe4", "space_group": "Pm", "property": "dielectric response", "method": {"name": "r²SCAN perturbation theory for the field, and r²SCAN+rVV10 finite displacements for the vibrations, at 0 K", "program": "dft", "known_error": "In our tests against measurements, in r²SCAN, electronic permittivities of main-group and closed-shell compounds were typically 4% too high (65 crystals), and static ones from 20 to 40 were 16% off (20, mostly measured at room temperature)."}, "notes": ["In our tests on crystals that have gaps under 1.5 eV and no Pb or Bi, the electronic permittivity was up to 40% off.", "The indices and the reflectance, at normal incidence, hold well below the gap and above the vibrations, and the polarisability is by Clausius and Mossotti's relation. A single permittivity is a mean over directions, and the single index and the reflectance follow from the mean electronic permittivity. The principal indices are listed lowest first, and the birefringence is their spread.", "Tensors have x along a and y in the plane of a and b, and a Born tensor is that of the atom at its site's listed position, with a row for each direction of the field. An element's sites are numbered in the structure's order.", "The listed frequencies are harmonic, at Γ and transverse, with each degenerate set given once. Stability away from Γ wasn't calculated.", "The static permittivity is for a cell that keeps its shape, so it leaves out any part from a piezoelectric strain.", "The values leave out spin–orbit coupling."], "caution": "Some of these results are doubtful; see the notes after them.", "structure": {"cell": {"a": 4.579, "b": 4.039, "c": 11.367, "beta": 90.19}, "sites": [["Sn", "1a", 0, 0, 0], ["Sn", "1a", 0.2706, 0, 0.4906], ["Sn", "1b", 0.4959, 0.5, 0.7297], ["Ge", "1b", 0.7556, 0.5, 0.2351], ["Se", "1a", 0.3972, 0, 0.2528], ["Se", "1a", 0.8991, 0, 0.7574], ["Se", "1b", 0.4025, 0.5, 0.9668], ["Se", "1b", 0.8691, 0.5, 0.4547]], "relaxed_in": "r²SCAN+rVV10", "starting_structure": "a calculated one from the Open Quantum Materials Database"}, "values": {"static_permittivity": 28.6, "electronic_permittivity": 14.7, "ionic_permittivity": 13.9, "refractive_index": 3.83, "principal_refractive_indices": [3.707, 3.817, 3.975], "birefringence": 0.268, "reflectance_below_the_gap": 0.344, "electronic_polarisability_Å3_per_formula_unit": 41.2, "static_permittivity_tensor": [[24.9, 0, 2.0], [0, 33.7, 0], [2.0, 0, 27.2]], "electronic_permittivity_tensor": [[13.9, 0, 0.3], [0, 15.8, 0], [0.3, 0, 14.4]], "born_charges_e": [{"site": "Sn1", "mean": 3.62, "tensor": [[3.55, 0, 0.83], [0, 3.64, 0], [0.03, 0, 3.68]]}, {"site": "Sn2", "mean": 3.57, "tensor": [[3.37, 0, -0.6], [0, 3.74, 0], [0.15, 0, 3.6]]}, {"site": "Sn3", "mean": 3.4, "tensor": [[3.33, 0, -0.54], [0, 3.74, 0], [0.22, 0, 3.13]]}, {"site": "Ge", "mean": 2.78, "tensor": [[1.8, 0, 0.96], [0, 3.5, 0], [0.19, 0, 3.05]]}, {"site": "Se1", "mean": -3.19, "tensor": [[-2.28, 0, 0.43], [0, -3.81, 0], [0.39, 0, -3.47]]}, {"site": "Se2", "mean": -3.57, "tensor": [[-3.4, 0, -0.82], [0, -3.88, 0], [-0.64, 0, -3.44]]}, {"site": "Se3", "mean": -3.43, "tensor": [[-3.31, 0, 0.72], [0, -3.57, 0], [0.66, 0, -3.42]]}, {"site": "Se4", "mean": -3.18, "tensor": [[-3.06, 0, -0.98], [0, -3.36, 0], [-0.99, 0, -3.13]]}], "infrared_active_frequencies_cm-1": [35, 36, 55, 55, 65, 65, 71, 80, 85, 125, 134, 137, 140, 146, 149, 152, 160, 163, 170, 187, 210], "permittivity_that_each_adds": [0.0, 0.26, 0.01, 0.01, 0.2, 0.24, 0.37, 0.5, 0.37, 4.71, 1.0, 2.79, 0.03, 0.01, 1.0, 1.06, 0.17, 0.28, 0.59, 0.2, 0.11], "other_optical_frequencies_cm-1": [], "highest_polar_longitudinal_frequency_cm-1": 217}, "ground_state": {"method": "r²SCAN+rVV10", "program": "dft", "energy_above_hull_meV_per_atom": 14, "magnetic_order": "none"}, "notes_on_the_results": {"notes": ["Light that passes straight through the layers has indices of 3.726 and 3.975, which differ by 0.249. The least direct gap is only 1.18 eV in r²SCAN+rVV10, whose gaps are usually too narrow, so the electronic permittivity and the figures that grow with it may be too large. In our tests r²SCAN's ε∞ was 7% above measurement in GaAs, but 29% in Cu₂O, whose band edge has d states.", "For a field straight across the layers the static permittivity is 27.2. Of the 13.9 that the ions add to the mean permittivity, 4.71 comes from the vibration at 125 cm⁻¹ (kinetic energy 60% Se and 36% Sn) and 2.79 from that at 137 cm⁻¹ (67% Se and 31% Sn). The lowest vibration that adds 0.1 or more is at 36 cm⁻¹ (57% Sn and 34% Se), and adds 0.26. The polar vibrations' mean frequency, weighted by what each adds and taken over inverse squares, is 109 cm⁻¹.", "The lowest optical vibration's kinetic energy is 50% Sn, 39% Se and 12% Ge, and the highest one's 53% Se, 37% Ge and 10% Sn.", "The remaining notes are on the crystal's structure and ground state.", "At its size, the gap in r²SCAN+rVV10 is typically 20 to 40% too narrow, by our tests, and can be under half the real one."]}, "run_times": {"this_property": ["r²SCAN+rVV10 finite-difference Γ-point phonons with their ground state (8 atoms, 100 k-points): 87 s on 16 vCPUs (AMD EPYC).", "r²SCAN DFPT permittivity and Born charges with their ground state (8 atoms, 100 k-points, 840-point k-mesh for the density and further k-points of its own for the field's response): 3.2 min on 16 vCPUs (AMD EPYC).", "Together these used 74 vCPU-minutes."]}}